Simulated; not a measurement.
{"formula": "Cs3TaF8", "space_group": "P6_3mc", "property": "refractive index and optical absorption", "method": {"name": "r²SCAN by independent particles, moved to HSE06's gap, without excitons, local fields, phonons or spin–orbit coupling", "program": "dft", "known_error": "In our tests on 54 crystals with direct gaps over 1.2 eV, it missed the refractive index measured below the gap by 3% on average, while Abbe numbers were about a quarter too high, and absorption near the edge was often only half the measured."}, "notes": ["The onsets share the error of HSE06's gap. We have no test on such crystals, and in our tests on other compounds of early transition metals HSE06 was usually wider than the measured gap, mostly an edge of absorption, by 0.4 to 1.0 eV.", "The remaining notes are on the crystal's structure and ground state.", "The gap of a halide in r²SCAN is typically 25 to 35% too narrow, by our tests."], "caution": "Some of these results are doubtful; see the notes after them.", "values": {"refractive_index_at_long_wavelengths": 1.52, "electronic_permittivity": 2.3, "refractive_index_at_589_nm": 1.53, "birefringence_at_long_wavelengths": 0.007, "birefringence_at_589_nm": 0.007, "abbe_number": 79, "onset_of_direct_absorption_at_1_per_μm_eV": 6.35, "onset_above_band_gap_eV": 0.15, "onset_of_direct_absorption_at_10_per_μm_eV": 8.61, "direct_absorption_at_589_nm_per_μm": 0, "efficiency_of_an_ideal_solar_cell_0.5_μm_thick_by_direct_absorption_percent": 0.0}, "structure": {"cell": {"a": 8.96, "c": 6.942}, "sites": [["Cs", "6c", 0.1588, 0.8412, 0], ["Ta", "2b", "1/3", "2/3", 0.4956], ["F", "2a", 0, 0, 0.2532], ["F", "2b", "1/3", "2/3", 0.779], ["F", "6c", 0.2114, 0.7886, 0.5676], ["F", "6c", 0.4298, 0.5702, 0.3116]], "relaxed_in": "r²SCAN", "starting_structure": "a guess, made by putting other elements into another crystal's structure, and relaxing or resizing it with learned potentials"}, "ground_state": {"method": "r²SCAN", "program": "dft", "energy_above_hull_meV_per_atom": 0, "magnetic_order": "none"}, "notes_on_the_results": {"notes": ["Every transition is moved up by 1.48 eV, which makes the least direct gap 6.20 eV, as in HSE06. That is also its band gap.", "The transition across r²SCAN's least direct gap, at Γ, is weak: its Kane energy 2|p|²/m is 0.01 eV, as a mean over polarisations (0.02 across c and 0.00 along c). That is summed over the 2 transitions within about 0.03 eV of the lowest. The first transition at that point whose mean Kane energy is 1 eV or more lies 2.59 eV higher.", "Some polarisation reaches 1 per μm at 6.26 eV, and at 6.35 eV all of them do, a spread of 0.10 eV. By axis, it is first reached at 6.35 eV across c and 6.26 eV along c. In between, the strongest absorption falls back to 1.1 per μm, at 6.32 eV.", "Up to 13 eV, the mean ε₂, smoothed by 0.1 eV, has 5 peaks, of which the lowest in energy and the most prominent are 1.7 at 8.8 eV, 2.4 at 9.3 eV, 2.1 at 11.1 eV and 2.0 at 11.8 eV.", "Spin–orbit coupling, which is left out, narrows the least direct gap by 0.09 eV, and may move the onsets by as much.", "The remaining notes are on the crystal's structure and ground state.", "Learned potentials relaxed some other structures of this formula and put them higher, and DFT didn't calculate them, so one may still be lower."]}, "run_times": {"this_property": ["HSE06 single point with band energies (24 atoms, 3×3×3 k-mesh, bands at 4 k-points): 52 s on 16 vCPUs (Intel Xeon).", "r²SCAN single point with independent-particle optics (24 atoms, 4×4×4 k-mesh, 199 bands, k·p interpolation between the k-points): 3.2 min on 4 vCPUs (Intel Xeon).", "r²SCAN single point with independent-particle optics (24 atoms, 4×4×4 k-mesh, 1 k-point for the optics, 65 empty bands): 80 s on 4 vCPUs (Intel Xeon).", "Together these used 32 vCPU-minutes."]}}